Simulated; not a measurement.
{"step": "Ru(C6H6)(chd)* + O* → Ru(C6H6)* + cyclo[CH(O)CH2CH2CHCHCH]*", "abbreviations": {"chd": "1,3-cyclohexadiene, C6H8", "C6H6": "benzene, C6H6"}, "face": "Ru(10-15)", "about": "Part of a network of reactions for the thermal atomic layer deposition of Ru on itself. The slab was cut from the crystal at rev-vdW-DF2's lattice (a = 2.711, c = 4.276 Å), and is 7.2 Å thick, with its lowest 50% of atoms held. It has narrow (0001) terraces, between steps of both close-packed sorts. In rev-vdW-DF2's tests of this slab with Cl, CO and an adatom, a finer k-mesh than the energies' moved an energy of adsorption by up to 0.01 eV (0.6%), a wider cell (where the site was the same) by 0.01 eV (0.6%), and more held layers by 0.13 eV (7.0%), where the percentages are of those energies' mean size.", "method": "Plane-wave PAW DFT in our DFT code. rev-vdW-DF2 made the structures and vibrations, from starts that learned potentials proposed, and r²SCAN+rVV10, optB88-vdW and RPBE are single points on those structures. optB88-vdW is close kin to rev-vdW-DF2, so their agreement shows little, and RPBE has no dispersion, so it binds large fragments too weakly. A star marks what is adsorbed. Each fragment is alone in its cell on a clean face, where a film that grows is crowded and rough. Energies are electronic, with no zero-point energy unless they say so. The slab is Ru100, with its lowest 50 atoms held, in a cell of 1.69 nm² by 25 Å, with a dipole correction. Its k-mesh is 2×2 shifted for structures and 2×2 shifted for energies, which are extrapolated from a Gaussian smearing of 0.2 eV. Each energy had a search for lower electronic states. rev-vdW-DF2's also tested for a magnet, and the other methods have spin only where it found one. Wavenumbers are with the slab held still, so by the reduced mass the stretch of a bond to one of its atoms is too low, by up to about half where that atom is much the lighter. Reactants and products are each at their lowest found, and apart, from runs that aren't among those timed here. For a metal complex that any cycle doses, a whole silane, H2, O2, O3 and N2O, that is only among the forms in which it lands from the gas. Atoms count as bonded within 1.22 times the sum of their covalent radii plus 0.1 Å, and hollows of different stacking aren't told apart.", "search": "The learned potential PET-MAD began 64 scans, and refined the lowest. Another learned potential climbed from 32 copies of the lowest tops. DFT tried 1 of the lowest paths, and a lower one may exist. Moves between sites and conformers are taken to be faster than the step. One calculator jumped between all these structures, which is the likely cause of any warning on its trajectory's energy.", "known_errors": ["Against 15 barriers of small molecules on Ru, Rh, Ir and NiAl, derived from measurements (three are those of functionals that match molecular beams, one of them RPBE), the mean absolute error was 0.41 eV (46% of the mean size) in rev-vdW-DF2, 0.50 (55%) in r²SCAN+rVV10, 0.35 (39%) in optB88-vdW and 0.16 (18%) in RPBE. On average rev-vdW-DF2 put the 7 from the gas 0.56 eV (77%) too low, the 5 splittings on the surface 0.29 eV (31%) too low and the 3 recombinations 0.28 eV (22%) too high. In rev-vdW-DF2, 29 differences between them of over 0.2 eV (0.87 on average) were 58% off, and 86% had the right sign. So rev-vdW-DF2 missed our pass mark (0.2 eV and 25%, with differences under 50% off and 85% right in sign). RPBE met it. Trends between faces are barely tested. No measured case had a halogen, a precursor or a large ligand, or was on Mo or a silicide.", "In all 26 whole reactions that were checked against tabulated enthalpies (of metal halides, carbonyls and RuO₄), all four methods put the way from the gaseous precursor to the film too far uphill, by a mean 1.6 to 1.9 eV a molecule (47% to 57% of the mean size). Their spread doesn't show this error, and how it's shared among the steps is unknown.", "A random 162 steps were searched again on PET-MAD alone, about three times as hard and from another seed. In rev-vdW-DF2 its top was over 0.1 eV lower (about 14% of a typical barrier) in 24, and that much higher in 11. Only 10 of the lower ones were converged saddles that lead to the products, and those were at most 0.5 eV lower.", "As a test of the program alone, VASP made r²SCAN+rVV10 single points on the same structures for 1099 steps of smaller fragments without spin. Its barriers differed from our DFT code's by a mean 0.004 eV (0.6% of their mean size), and by at most 0.03."], "outcome": "On the lowest proposed path DFT couldn't converge this step's saddle, so the barrier is only an estimate, which may be too high or too low. The top is no stationary point: DFT relaxed it with its reacting coordinates held where PET-MAD's path was highest, and with springs on any other bond within the adsorbate that was about to part. ", "reaction_energy_eV": {"rev-vdW-DF2": -0.8, "r²SCAN+rVV10": -0.79, "optB88-vdW": -1.03, "RPBE": -0.97, "range": "0.24 eV, 27% of their mean size (0.24 eV without RPBE)", "signs": "agree"}, "in_rev-vdW-DF2": {"apart": {"Ru(C6H6)(chd)*": "Ru to 5 Ru; C to 2 Ru (×2); H to 1 Ru; C to 1 Ru (×4)", "O*": "O to 2 Ru", "Ru(C6H6)*": "Ru to 5 Ru; C to 1 Ru (×4)", "cyclo[CH(O)CH2CH2CHCHCH]*": "O to 3 Ru; C to 1 Ru (×2); C to 2 Ru"}, "at_the_top": {"bonds_to_the_slab_Å": {"Ru1–Ru(s)": [2.43, 2.58, 2.59, 2.6, 2.75], "C2–Ru(s)": [2.19, 2.51], "H3–Ru(s)": [1.98], "C16–Ru(s)": [2.23], "C18–Ru(s)": [2.41], "C20–Ru(s)": [2.27], "C22–Ru(s)": [2.24], "C24–Ru(s)": [2.49], "O28–Ru(s)": [2.06, 2.1, 2.23]}, "own_bonds_Å": {"C2–H3": 1.15, "C2–C4": 1.48, "C4–C6": 1.35, "C6–C8": 1.5, "C8–C11": 1.53, "C2–C14": 1.45, "C11–C14": 1.49, "C16–C18": 1.45, "C18–C20": 1.47, "C20–C22": 1.44, "Ru1–C24": 2.28, "C22–C24": 1.47, "Ru1–C26": 2.13, "C16–C26": 1.47, "C24–C26": 1.47}, "bader_charge_e": -1.18, "bader_charges_e": {"Ru1": 0.16, "C2": -0.18, "C4": -0.04, "C6": -0.05, "C8": 0.05, "C11": 0.06, "C14": 0.11, "C16": -0.1, "C18": -0.15, "C20": -0.12, "C22": -0.14, "C24": -0.17, "C26": -0.12, "O28": -0.86}, "work_function_eV": {"clean": 4.87, "with_it": 3.91}, "d_band_centre_of_the_bonded_atoms_when_clean_eV": -1.44, "largest_move_of_a_slab_atom_Å": 0.16, "wavenumbers_cm-1": "403i 57 67 86 94 110 121 132 151 173 176 188 194 221 257 295 310 326 354 411 425 450 505 531 538 548 564 570 686 698 718 736 759 793 818 820 834 868 871 898 912 924 932 940 952 971 1004 1018 1074 1080 1099 1125 1127 1138 1169 1225 1249 1256 1259 1290 1311 1320 1326 1341 1350 1370 1379 1396 1427 1599 2377 2706 2864 2913 2949 2966 2979 2986 2996 2998 3011 3054 3075 3081"}}, "notes": ["Whatever has over nine atoms other than H is in a wider cell than the rest. Each energy is taken against its own cell's clean slab."], "doubts": ["Some of these results are doubtful; see the notes after them."], "notes_on_the_results": {"doubts": ["Ru(C6H6)(chd)* has a ring that lies on the slab, and holds its Ru by only one carbon, so it's well on the way to splitting."]}, "run_times": ["a search for a fragment's poses with the learned potential PET-MAD (127 atoms): 1,795 s on 16 vCPUs (AMD EPYC).", "a search for a step's saddles with the learned potential PET-MAD (128 atoms): 5,979 s on 16 vCPUs (AMD EPYC).", "rev-vdW-DF2 search for a saddle and its ends in our DFT code, with the learned potential PET-MAD choosing the steps (128 atoms): 13,519 s on 16 vCPUs (AMD EPYC).", "rev-vdW-DF2 relaxation of a slab in our DFT code (100 atoms): 60 s on 16 vCPUs (AMD EPYC).", "rev-vdW-DF2 single point on a slab in our DFT code, with a search for lower electronic states, 3 runs (100 to 128 atoms): 44 to 876 s each on 16 vCPUs (AMD EPYC).", "r²SCAN+rVV10 single point on a slab in our DFT code, with a search for lower electronic states, 2 runs (100 to 128 atoms): 226 to 389 s each on 16 vCPUs (AMD EPYC, Intel Xeon).", "optB88-vdW single point on a slab in our DFT code, with a search for lower electronic states, 2 runs (100 to 128 atoms): 54 to 158 s each on 16 vCPUs (AMD EPYC, Intel Xeon).", "RPBE single point on a slab in our DFT code, with a search for lower electronic states, 2 runs (100 to 128 atoms): 59 to 67 s each on 16 vCPUs (AMD EPYC, Intel Xeon).", "searches for saddles and their ends with a learned potential, and not DFT (128 atoms): 47 s on one shared H100.", "rev-vdW-DF2 force constants of an adsorbate by finite differences in our DFT code, 5 runs (128 atoms): 1,264 to 2,833 s each on 16 vCPUs (AMD EPYC, Intel Xeon)."]}